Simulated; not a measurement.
{"formula": "VN", "space_group": "Fm-3m", "property": "relaxed structure and ground state", "method": {"name": "PBE0", "program": "dft", "in_general": "The crystal is relaxed with density functional theory in a plane-wave PAW code, using PBE0, a hybrid functional with a quarter of exact exchange, with spin. DFT starts from a learned potential's guess (PET-MAD or PET-OMat) where that lies near the starting structure, and from the starting structure too where the guess goes far. A few collinear magnetic orders are tried wherever a moment survives, and the relaxation keeps the starting symmetry unless such an order lowers it. All this is at 0 K, for perfectly ordered crystals, without zero-point energy, spin–orbit coupling, a Hubbard U or long-range dispersion forces. Here r²SCAN relaxes each crystal first and searches its magnetic orders. PBE0 then relaxes it again on a coarser k-mesh, and its energy is corrected to the usual mesh by the change that r²SCAN shows between the two. In HSE06, where we tested it, that leaves an error of about 2 meV per atom in an insulator, and up to 20 in a metal. Where both functionals give a crystal no moments and a gap of over 0.15 eV, and r²SCAN shows that the coarser mesh displaces its structure, that is corrected in the same way."}, "caution": "Some of these results are doubtful; see the notes after them.", "values": {"volume_Å3_per_atom": 9.15, "density_g_per_cm3": 5.89, "formation_energy_eV_per_atom": -1.34, "band_gap_eV": 2.07, "least_direct_gap_eV": 2.09, "magnetic_order": "antiferromagnetic", "net_spin_moment_μB_per_formula_unit": 0.0, "largest_atomic_spin_moment_μB": 1.35}, "structure": {"cell": {"a": 4.183}, "sites": [["V", "4a", 0, 0, 0], ["N", "4b", 0.5, 0.5, 0.5]], "relaxed_in": "PBE0", "starting_structure": "a measured one from the Crystallography Open Database", "before_relaxation": {"space_group": "Fm-3m", "cell": {"a": 4.133}, "sites": [["V", "4a", 0, 0, 0], ["N", "4b", 0.5, 0.5, 0.5]]}}, "measured": ["Measured at an unlisted temperature: a = 4.133 Å (Sharygin et al., Minerals, 2020; COD 1557477). The relaxed volume is 3.7% larger."], "notes_on_the_results": {"notes": ["Relaxed VN: space group Fm-3m, 2 atoms in the primitive cell, 9.15 Å³ per atom, 5.89 g/cm³", "Neighbours: V has 6 N at 2.09 Å and 12 V at 2.96 Å [VN₆ octahedron]. N has 6 V at 2.09 Å.", "Formation energy: −1.340 eV per atom, from bcc V (space group Im-3m, ferromagnetic in the lowest state that our search found in PBE0, unlike the real metal) and N₂ molecules.", "Magnetism: antiferromagnetic, with no net moment. Spins are opposed in 2/3 of the V–V pairs at 2.96 Å and in 1/3 at 4.18 Å. The pairs that N bridges at over 140° are V–N–V at 4.18 Å (180°), 1/3 opposed. The moments within atomic spheres, whose radii are about 0.4 of each atom's shortest bond and so grow with it, are V ±1.35 μB. r²SCAN's lowest order has no gap, so the orders were also searched in r²SCAN with a U, and its best with opposed spins was then relaxed in PBE0, as were parallel spins. In PBE0 it lies well below them, but parallel spins also have a lower state that wasn't relaxed, so no energy between orders is given. In r²SCAN itself, the best order with opposed spins lies 141 meV per V below parallel spins.", "The d or f electrons can settle in several states. Started from orbitals that a U had ordered, they end 84 meV per atom lower than from the usual start, before PBE0 moves any atom, and that state is given. The U itself isn't in the result.", "This state strains the crystal by up to 2.9%, which is averaged out in the structure above. Before that averaging, V has 6 N (1 at 2.02, 1 at 2.05 and 4 at 2.12 Å).", "PBE0 began from r²SCAN's result, and ran on a coarser k-mesh. r²SCAN makes this crystal a metal, unlike PBE0, so it can't correct the energy for that mesh, which may leave it off by a few meV per atom.", "r²SCAN had relaxed the crystal to 8.91 Å³ per atom.", "Band gap (PBE0): 2.07 eV, indirect. The least direct gap is 2.09 eV. That is in the zone of the magnetic cell, which is 4 times as large as the crystal's primitive cell and folds its bands. On this structure r²SCAN has no gap."]}, "run_times": {"this_calculation": ["r²SCAN single point, 19 runs: from 1 s (2 atoms, 15×15×15 k-mesh, light settings) to 23 s (8 atoms, 864 k-points, spin-polarised) on 4 vCPUs, summing to 3.0 min.", "r²SCAN single point, 3 runs (8 atoms, spin-polarised): from 13 s to 41 s (both of those: 3,456 k-points) on 16 vCPUs, summing to 69 s.", "r²SCAN relaxation, 6 runs (spin-polarised): from 15 s (2 atoms, 17×17×17 k-mesh, 5 steps) to 36 s (2 atoms, 23×23×23 k-mesh, 5 steps) on 4 vCPUs, summing to 2.4 min.", "r²SCAN relaxation, 6 runs (spin-polarised): from 16 s (8 atoms, 600 k-points, 6 steps) to 1.8 min (8 atoms, 3,456 k-points, 8 steps) on 16 vCPUs, summing to 4.7 min.", "r²SCAN relaxation, with its SCF unconverged (2 atoms, 17×17×17 k-mesh, spin-polarised, 4 steps): 34 s on 4 vCPUs (Intel Xeon).", "r²SCAN+U single point, 17 runs: from 2 s (2 atoms, 8×8×8 k-mesh, spin-polarised) to 3.8 min (8 atoms, 864 k-points, spin-polarised) on 4 vCPUs (Intel Xeon), summing to 9.5 min.", "r²SCAN+U search for the lowest filling of the orbitals, 2 runs (spin-polarised, light settings): 3 s (2 atoms, 5×5×5 k-mesh) and 7 s (8 atoms, 32 k-points) on 4 vCPUs (Intel Xeon).", "PBE0 single point, 11 runs (spin-polarised): from 75 s (2 atoms, 3,456 k-points) to 2.6 h (8 atoms, 245 k-points) on 16 vCPUs, summing to 3.8 h.", "PBEsol+U single point, 12 runs (spin-polarised): from 1 s (2 atoms, 5×5×5 k-mesh) to 3 s (8 atoms, 32 k-points) on 4 vCPUs (Intel Xeon), summing to 23 s.", "PBEsol+U search for the lowest filling of the orbitals, 4 runs (spin-polarised, light settings): from 6 s (2 atoms, 5×5×5 k-mesh) to 86 s (8 atoms, 32 k-points) on 4 vCPUs (Intel Xeon), summing to 2.4 min.", "PBE0 relaxation, 3 runs (spin-polarised): from 6.0 min (2 atoms, 3,456 k-points, 5 steps) to 31 min (8 atoms, 864 k-points, 8 steps) on 16 vCPUs, summing to 48 min.", "r²SCAN single point with band energies (8 atoms, 1,152 k-points, bands at 278 k-points, spin-polarised): 14 s on 16 vCPUs (AMD EPYC).", "PBE0 single point with band energies, 2 runs (8 atoms, 245 k-points, spin-polarised): 2.5 h (bands at 2 k-points) and 3.0 h (bands at 8 k-points) on 16 vCPUs (AMD EPYC).", "Together these used 164 vCPU-hours."]}}